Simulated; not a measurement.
{"property": "adsorption energy", "adsorbate": "CHF3", "adsorbate_name": "trifluoromethane", "adsorbate_formula": "CHF3", "surface": "bare wurtzite ZnO(10-10)", "series": ["Adsorption of the fluoromethanes on bare wurtzite ZnO(10-10), changing the number of F", "Adsorption of compounds of C on bare wurtzite ZnO(10-10), changing the ligands", "Adsorption of CHF3 on the bare nonpolar faces of hexagonal semiconductors, changing the compound", "Adsorption of CHF3 on bare oxides, changing the oxide", "Adsorption of CHF3 on wurtzite ZnO(10-10), changing how the surface is ended"], "definition": "The energy of the slab with one adsorbate, less those of the relaxed clean slab and the free adsorbate, so that a negative one means binding. It has no zero-point, thermal or spin–orbit term.", "method": "Plane-wave PAW DFT, with a dipole correction and Gaussian smearing of 0.01 eV, extrapolated to none. r²SCAN+rVV10 relaxed the slabs at a cutoff of 570 eV with the Γ point. rev-vdW-DF2, RPBE-D3, HSE06-D3 and ωB97M-V are self-consistent single points on those structures, at 510 eV (570 for ωB97M-V). D3 is the dftd3 library's, with zero damping for RPBE and Becke–Johnson damping for HSE06. The free adsorbate is in a box, at Γ. The DFT code's cutoffs are the middle of a smooth edge, and its single points have its search for lower electronic states. The slab's runs have no spin, and that with the adsorbate was tested for a magnetic state.", "slab": "The slab was cut from the bulk crystal, with 4 bilayers, of which the lowest 2 are held. Its back is bare and relaxed. Its cell has 64 Zn and 64 O, and one adsorbate on one side, which is 0.75 per nm².", "search": "The learned potential PET-MAD with D3 and another learned potential proposed poses from 208 starts and 48 further moves. DFT took a few steps in 10 trials, and went on to relax 3. The search was for the whole molecule, and didn't look for its reactions, whose products may lie much lower. Starts were put in contact, so a barrier may lie between the gas and a structure here.", "known_errors": "Against 25 measured energies of small molecules on bare MgO, TiO₂ and ZnO, r²SCAN+rVV10 passed our check. It missed them by 0.12 eV on average (20% of their mean), always binding too strongly, and changes between like cases by 0.08 eV (23%). The other methods' errors in the energies were 9% in rev-vdW-DF2, 17% in RPBE-D3, 24% in HSE06-D3 and 19% in ωB97M-V. None of those adsorbates had F, so this case counts as unchecked. In 76 adsorptions of molecules on silicon and, less often, its oxide and nitride, mostly weak ones, the mean differences from our values corrected to CCSD(T) were 8% (0.05 eV) for r²SCAN+rVV10, 10% for rev-vdW-DF2, 12% for ωB97M-V, 15% for RPBE-D3 and 17% for HSE06-D3. In 70 random cases, two searches that were at least as thorough as this one differed by over 0.05 eV in five (by up to 1.2 eV, or about 50%), and in a sixth only one of them found a minimum with the molecule whole. So a lower structure is missed in a few per cent or more. In 25 cases, 1.3 to 2 times the area moved the energy by 0.02 eV on average (1%), and 0.19 at most. In 27 cases on nine crystalline faces, a slab half as thick again moved it by 0.01 eV on average (1%) and 0.08 at most, but on rutile TiO₂(110) the thickness moved it by up to 0.3 eV (12%).", "adsorption_energy_eV": {"r²SCAN+rVV10": -0.62, "rev-vdW-DF2": -0.42, "RPBE-D3": -0.38, "HSE06-D3": -0.47, "ωB97M-V": -0.6}, "agreement": "The 5 functionals agree on the sign. They span 0.24 eV, or 39% of r²SCAN+rVV10's value.", "log10_of_the_desorption_rate_per_s": {"about": "Only an estimate, which takes the binding energy for the barrier. Its prefactor of 1e16 per second is assumed, and could be off by two or three powers of ten. Each 0.1 eV of error in the energy is about another, and r²SCAN+rVV10 mostly binds too strongly, so the true rate is probably higher, and may lie outside the range. A reaction may come first.", "150 °C": {"r²SCAN+rVV10": 9, "range_over_the_functionals": [9, 11]}, "300 °C": {"r²SCAN+rVV10": 11, "range_over_the_functionals": [11, 13]}}, "in_r²SCAN+rVV10": {"geometry": {"about": "A bond here is a distance within 0.4 Å of the sum of two covalent radii, or 0.3 Å with H, and a partial one within about 0.7 Å.", "binding": "Its F is near enough to the surface's Zn for a long or partial bond.", "bonds_to_the_surface": {"adsorbate F (which had bonds to 1 C) to surface Zn (which had bonds to 3 O)": {"ang": [2.43], "bond_index_ICOBI": [0.04]}}, "height_of_its_lowest_F_over_the_outermost_O_ang": 1.93, "its_most_changed_bonds_free_and_adsorbed_ang": {"C–F": [[1.338, 1.361], [1.338, 1.361], [1.339, 1.322]], "C–H": [[1.091, 1.09]]}, "largest_move_in_the_slab_but_for_H_ang": {"Zn": 0.1}, "shortest_distance_to_its_periodic_images_ang": 8.78}, "parts_of_the_energy_eV": {"straining_the_slab": 0.05, "straining_the_adsorbate": 0.03, "joining_the_two_in_those_shapes": -0.7}, "rVV10's_term_within_the_whole_eV": -0.2, "bader_charges_e": {"net_on_the_adsorbate's_atoms": -0.02, "at_its_closest_bonds_before_and_after": {"adsorbate F (which had bonds to 1 C)": [-0.67, -0.68], "surface Zn (which had bonds to 3 O)": [1.25, 1.28]}}, "dipole_of_the_free_adsorbate_debye": 1.56, "shift_of_the_vacuum_level_on_adsorption_eV": -0.04, "vibrations": {"about": "Harmonic and unscaled. The slab is fixed. Modes against the surface are rough, and those under 100 cm⁻¹ aren't listed.", "free_per_cm": [3102, 1376, 1375, 1133, 1128, 1125, 696, 503, 503], "adsorbed_per_cm": [3132, 1411, 1303, 1175, 1061, 1017, 685, 504, 498, 101], "change_of_zero_point_energy_on_adsorption_eV": 0.02}, "structure": {"about": "In Å, from the slab's nearest atom, with z along the outward normal.", "cell_ang": [[12.903, 0.0, 0.0], [0.0, 10.392, 0.0], [0.0, 0.0, 26.0]], "adsorbate": ["C -1.56 1.75 2.23", "H -1.56 0.82 1.65", "F -2.66 2.50 1.93", "F -0.48 2.51 1.92", "F -1.56 1.54 3.53"], "nearest_atoms_of_the_slab": ["O 0.00 0.00 0.00", "Zn 0.02 3.37 -0.29", "O -3.15 0.00 0.00", "Zn -3.18 3.37 -0.29", "Zn -1.58 0.60 -0.93", "O -1.58 2.56 -0.99", "O 0.03 5.20 -0.02", "O -3.19 5.20 -0.02", "O 1.64 2.56 -0.96", "O -4.79 2.56 -0.96", "Zn 0.04 -1.81 -0.37", "Zn -3.19 -1.81 -0.37"]}}, "orbital_levels_from_the_vacuum_eV": {"about": "A thin slab's edges differ from a thick crystal's, and may be those of either face. An empty level within 1.2 eV of the vacuum is left out.", "r²SCAN+rVV10": {"clean_slab_over_the_whole_zone": {"highest_filled": -5.9, "lowest_empty": -4.64}, "free_adsorbate": {"highest_filled": -9.95}, "with_the_adsorbate_on_the_mesh": {"highest_filled": -5.86, "lowest_empty": -4.58, "shares_of_those_on_the_adsorbate": [0.0, 0.01]}}, "HSE06": {"clean_slab_over_the_whole_zone": {"highest_filled": -6.7, "lowest_empty": -4.16}, "free_adsorbate": {"highest_filled": -11.04}, "with_the_adsorbate_on_the_mesh": {"highest_filled": -6.7, "lowest_empty": -4.13, "shares_of_those_on_the_adsorbate": [0.0, 0.01]}}}, "runs_below": "They are those on the slab with its adsorbate, and any that ran out of memory. The references' had like inputs, and are left out with their warnings. The first steps were stopped after six on purpose, which the DFT code can call a failure.", "run_times": ["relaxations with a learned potential, and not DFT (133 atoms): 36 s on one shared H100.", "search for poses with the learned potential PET-MAD-S 1.6.0 and D3 (133 atoms): 1,274 s on 16 vCPUs (AMD EPYC).", "r²SCAN+rVV10 first steps from several poses in the DFT code, 3 runs (133 atoms): 140 to 459 s each on 8 vCPUs (AMD EPYC, Intel Xeon).", "r²SCAN+rVV10 relaxation, 3 runs (133 atoms): 85 to 463 s each on 8 vCPUs (AMD EPYC, Intel Xeon).", "r²SCAN+rVV10 forces at displaced structures, for vibrations, in the DFT code (133 atoms): 2,322 s on 8 vCPUs (Intel Xeon).", "r²SCAN+rVV10 single point (133 atoms): 486 s on 8 vCPUs (Intel Xeon).", "rev-vdW-DF2 and RPBE single points (133 atoms): 62 s on 8 vCPUs (AMD EPYC).", "HSE06 single point (133 atoms): 409 s on 8 vCPUs (AMD EPYC).", "ωB97M-V single point (133 atoms): 2,249 s on 8 vCPUs (Intel Xeon)."]}